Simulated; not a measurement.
{"material": "amorphous Ni₅₇Fe₃₃B₁₀", "nominal_atomic_percent": {"B": 10.0, "Fe": 33.0, "Ni": 57.0}, "how_its_cells_were_made": "The learned potential PET-OMat-S 1.0 cooled 6 melts of about 100 atoms (starting temperature 2600 to 2800 K) at 74 to 210 K/ps, with its pressure corrected to DFT's, to 45% of their starting temperature, and then to 300 K in a few ps. VASP, in r²SCAN at one k-point, with collinear spin from a ferromagnetic start, then relaxed each glass's atoms and volume at 0 K. So fast a quench leaves more disorder than a real glass has, and the composition may really crystallise or unmix.", "cell": "Number 3 of 6. One cell's values scatter about the glass's.", "atoms_in_the_cell": {"B": 10, "Fe": 33, "Ni": 57}, "structure": {"method": "A learned potential's quench, relaxed in r²SCAN by VASP.", "cubic_cell_side_angstrom": 10.221, "positions_angstrom": {"B": [[9.25, 8.75, 7.88], [1.52, 3.14, 10.11], [3.28, 0.34, 2.21], [0.85, 0.63, 7.31], [7.06, 7.18, 0.09], [0.01, 6.34, 0.99], [5.16, 7.01, 0.36], [7.7, 10.19, 2.99], [9.02, 4.4, 8.83], [0.4, 3.69, 5.49]], "Fe": [[0.89, 8.07, 2.19], [8.8, 4.77, 4.87], [4.26, 8.98, 0.82], [2.89, 7.43, 6.51], [6.44, 0.65, 8.89], [1.05, 3.37, 2.09], [2.56, 8.95, 8.71], [2.13, 1.4, 8.9], [6.4, 1.74, 3.12], [9.25, 6.67, 7.9], [6.68, 4.28, 9.43], [0.46, 6.62, 5.92], [7.89, 6.94, 5.8], [2.33, 4.73, 6.03], [4.87, 1.08, 5.28], [9.01, 3.4, 0.54], [5.92, 3.08, 7.18], [0.45, 7.72, 9.79], [8.67, 7.64, 1.63], [6.23, 5.19, 5.64], [0.0, 2.54, 8.67], [8.98, 2.58, 6.28], [3.18, 4.43, 3.24], [4.2, 7.31, 8.57], [3.69, 2.3, 7.11], [0.33, 10.05, 9.16], [4.46, 5.03, 7.43], [5.34, 9.77, 3.15], [4.53, 2.81, 9.41], [5.46, 7.39, 6.48], [6.87, 2.31, 0.62], [2.04, 2.6, 4.44], [7.5, 6.04, 3.31]], "Ni": [[4.53, 5.32, 9.82], [6.2, 7.89, 1.82], [6.99, 3.01, 5.01], [5.67, 7.27, 4.07], [2.85, 4.32, 0.71], [2.75, 7.15, 0.25], [9.04, 0.47, 7.43], [4.15, 0.36, 9.27], [6.86, 1.02, 6.62], [9.71, 9.68, 1.13], [7.61, 3.68, 2.55], [5.04, 3.56, 1.43], [9.72, 7.07, 3.88], [3.99, 8.73, 5.04], [7.1, 10.02, 1.14], [2.19, 6.75, 4.09], [0.45, 0.77, 5.28], [5.0, 1.03, 1.14], [8.61, 0.96, 9.89], [1.99, 9.74, 0.78], [6.45, 5.55, 1.22], [0.84, 8.66, 7.16], [0.85, 4.88, 4.04], [8.22, 0.82, 4.68], [2.65, 0.14, 6.57], [2.86, 0.32, 4.18], [4.89, 9.6, 7.27], [0.18, 4.58, 7.3], [9.5, 5.12, 2.28], [8.34, 8.65, 9.62], [8.56, 5.87, 10.15], [9.71, 9.62, 3.47], [7.91, 4.63, 7.17], [1.65, 5.85, 1.95], [9.16, 8.88, 5.73], [8.77, 1.44, 2.17], [3.12, 8.54, 2.8], [9.73, 2.74, 3.91], [4.2, 6.34, 2.11], [0.58, 4.94, 9.86], [0.48, 1.59, 0.6], [7.88, 2.56, 8.41], [1.35, 8.78, 4.78], [6.67, 6.47, 8.39], [5.57, 4.64, 3.43], [4.41, 3.47, 5.18], [4.03, 2.1, 3.11], [7.71, 8.41, 3.7], [5.93, 8.62, 9.45], [1.79, 6.33, 8.18], [6.35, 9.35, 5.3], [7.31, 8.82, 7.43], [1.15, 0.96, 2.75], [4.09, 5.89, 5.02], [2.45, 3.95, 8.46], [1.37, 2.48, 6.75], [2.83, 1.91, 0.97]]}}, "density": {"method": "The volume that VASP's r²SCAN gave after the learned potential's quench.", "known_error": "Against 31 measured amorphous metals it was 3% high on average, and its root-mean-square error in a change was 9%.", "g_per_cm3": 8.24}}